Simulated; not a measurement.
{"formula": "Nb3CrMn2", "space_group": "P4/mmm", "property": "magnetic moments under pressure", "method": {"name": "r²SCAN, from cells of slightly less and more volume with the shape and atoms relaxed, at 0 K", "program": "dft", "known_error": "In our tests of r²SCAN on three strongly magnetic metals, the net moment's fall with pressure was within 12% of the measured one in two of them, but three times too small in YFe₂, and in 29 crystals whose d ln m/d ln V was 1 or more, another meta-GGA found no magnetic order in half, and typically differed by a factor of two in the rest."}, "notes": ["The remaining notes are on the crystal's structure and ground state.", "r²SCAN puts the magnetic metals Cr, Fe and Co too low in energy beside many of their compounds, so one that has been made can seem unstable, most of all where that element is among its competing phases.", "r²SCAN can give a metal moments that are too large, or that the real one lacks, and can choose the wrong order."], "values": {"log_moment_slope_with_log_volume": 5.5, "hydrostatic_bulk_modulus_GPa": 213}, "structure": {"cell": {"a": 3.066, "c": 9.221}, "sites": [["Nb", "1a", 0, 0, 0], ["Nb", "2g", 0, 0, 0.3307], ["Cr", "1d", 0.5, 0.5, 0.5], ["Mn", "2h", 0.5, 0.5, 0.1644]], "relaxed_in": "r²SCAN", "starting_structure": "a calculated one from the Alexandria database"}, "ground_state": {"method": "r²SCAN", "program": "dft", "energy_above_hull_meV_per_atom": 93, "magnetic_order": "ferromagnetic"}, "notes_on_the_results": {"notes": ["With 2% less and more volume (steps of 0.02 in ln V), and the shape and atoms relaxed, in the same magnetic order, the pressure changes by +4.46 and −4.06 GPa, which is a bulk modulus of 213 GPa. Each 1% of volume changes a by 0.33% and c by 0.35%.", "The integral of the spin density's size, which is 0.42 μB per atom, changes by −10.06% when squeezed and by +11.93% when stretched, so d ln m/d ln V is 5.50. The net moment changes by −0.030 and +0.036 μB per formula unit."]}, "run_times": {"this_property": ["r²SCAN relaxation in a fixed cell, 5 runs (6 atoms, 1,014 k-points, spin-polarised): from 11 s (1 step) to 26 s (3 steps) on 16 vCPUs (Intel Xeon), summing to 83 s."]}}